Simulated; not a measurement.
{"fragment": "Ni(CO)", "formula": "NiCO", "face": "Ni(111)", "about": "Part of a network of reactions for the thermal atomic layer deposition of Ni on itself. The slab was cut from the crystal at rev-vdW-DF2's lattice (a = 3.497 Å), and is 6.1 Å thick, with its lowest 50% of atoms held. It's a magnet in rev-vdW-DF2, with up to 0.7 μB on an atom, and the learned potentials that proposed its structures take no spin. In rev-vdW-DF2's tests of this slab with Cl, CO and an adatom, a finer k-mesh than the energies' moved an energy of adsorption by up to 0.01 eV (0.8%), a wider cell (where the site was the same) by 0.007 eV (0.4%), and more held layers by 0.01 eV (0.6%), where the percentages are of those energies' mean size. r²SCAN+rVV10 makes the clean slab a stronger magnet than rev-vdW-DF2 does (0.81 μB an atom against 0.65), and can stand apart on it: counted from CH₄ and H₂, it puts a C atom 0.48 eV higher, against at most 0.13 on the pure metals without spin.", "method": "Plane-wave PAW DFT. rev-vdW-DF2 made the structures and vibrations, from starts that learned potentials proposed, and r²SCAN+rVV10, optB88-vdW and RPBE are single points on those structures. optB88-vdW is close kin to rev-vdW-DF2, so their agreement shows little, and RPBE has no dispersion, so it binds large fragments too weakly. A star marks what is adsorbed. Each fragment is alone in its cell on a clean face, where a film that grows is crowded and rough. Energies are electronic, with no zero-point energy unless they say so. The slab is Ni64, with its lowest 32 atoms held, in a cell of 0.85 nm² by 22.5 Å, with a dipole correction. Its k-mesh is 2×2 shifted for structures and 3×3 shifted for energies, which are extrapolated from a Gaussian smearing of 0.2 eV. Each energy had a search for lower electronic states. rev-vdW-DF2's also tested for a magnet, and the other methods have spin only where it found one. Free molecules and solids were relaxed in rev-vdW-DF2 too, in cells and meshes of their own, and each method has one cutoff for them and the slab. Atoms count as bonded within 1.22 times the sum of their covalent radii plus 0.1 Å, and hollows of different stacking aren't told apart. Wavenumbers are with the slab held still, so by the reduced mass the stretch of a bond to one of its atoms is too low, by up to about half where that atom is much the lighter.", "search": "The learned potential PET-MAD relaxed 112 starts, which were made by docking it at random sites. It then tried 64 changes to the lowest. Another learned potential relaxed 144 more starts. DFT relaxed 5 of the proposed structures.", "known_errors": ["Against 9 binding energies of H, O and small molecules on Ru, Rh and Ir, derived from measurements, the mean absolute error was 0.33 eV (29% of the mean size) in rev-vdW-DF2, 0.49 (43%) in r²SCAN+rVV10, 0.33 (29%) in optB88-vdW and 0.29 (25%) in RPBE. In rev-vdW-DF2, all of them were too strong. RPBE's error is mostly that of NH₃ and two alkanes, which it binds too weakly or not at all. In rev-vdW-DF2, 7 differences between them of over 0.2 eV (0.61 on average) were 25% off, and 100% had the right sign. So rev-vdW-DF2 missed our pass mark (0.2 eV and 25%, with differences under 50% off and 85% right in sign). Trends between faces are barely tested. No measured case had a halogen, a precursor or a large ligand, or was on Mo or a compound.", "In all 26 whole reactions that were checked against tabulated enthalpies (of metal halides, carbonyls and RuO₄), all four methods put the way from the gaseous precursor to the film too far uphill, by a mean 1.6 to 1.9 eV a molecule (47% to 57% of the mean size). Their spread doesn't show this error, and how it's shared among the steps is unknown.", "A random 75 early fragments were searched again, about three times as hard and from another seed. In rev-vdW-DF2 that found a state over 0.1 eV lower (3% of a mean formation energy) in 6 of them, by at most 0.8 eV. The larger ones among them had had about 50 to 65 starts on PET-MAD, where later ones have 112."], "formation_energy_eV": {"reaction": "Ni(solid) + CH4(g) + H2O(g) → Ni(CO)* + 3 H2(g)", "rev-vdW-DF2": 1.95, "r²SCAN+rVV10": 2.19, "optB88-vdW": 1.87, "RPBE": 2.44, "range": "0.57 eV, 27% of their mean size (0.32 eV without RPBE)", "signs": "agree"}, "in_rev-vdW-DF2": {"bonded": "Ni to 3 Ni; C to 3 Ni", "bonds_to_the_slab_Å": {"Ni1–Ni(s)": [2.31, 2.32, 2.38], "C2–Ni(s)": [1.89, 1.92, 1.94]}, "own_bonds_Å": {"Ni1–C2": 2.33, "Ni1–O3": 2.03, "C2–O3": 1.24}, "bader_charge_e": -0.25, "bader_charges_e": {"Ni1": 0.33, "C2": 0.49, "O3": -1.07}, "work_function_eV": {"clean": 5.33, "with_it": 5.2}, "d_band_centre_of_the_bonded_atoms_when_clean_eV": -1.46, "moment_of_the_cell_μB": {"clean": 41.45, "with_it": 40.75}, "largest_move_of_a_slab_atom_Å": 0.15, "wavenumbers_cm-1": "95 110 169 204 247 310 334 388 1474", "poses_and_their_eV_above_it_on_the_structures_mesh": [["Ni to 3 Ni; C to 3 Ni", 0.0], ["Ni to 3 Ni; C to 3 Ni", 0.1], ["Ni to 3 Ni; C to 1 Ni", 0.16]], "structure_Å": "Ni1 0.00 0.00 1.83; C2 1.18 1.95 1.33; O3 0.97 1.65 2.52; Ni(s) -0.04 -1.58 0.04; Ni(s) -1.32 0.58 0.00; Ni(s) 1.24 0.57 -0.03; Ni(s) -0.03 2.73 0.07; Ni(s) 2.43 2.73 0.15"}, "run_times": ["a search for a fragment's poses with the learned potential PET-MAD (67 atoms): 370 s on 16 vCPUs (Intel Xeon).", "relaxations with a learned potential, and not DFT (67 atoms): 29 s on one shared H100.", "rev-vdW-DF2 relaxation of a slab, 6 runs (64 to 67 atoms): 78 to 246 s each on 16 vCPUs (AMD EPYC, Intel Xeon).", "rev-vdW-DF2 single point on a slab, with a search for lower electronic states, 3 runs (64 to 67 atoms): 133 to 168 s each on 16 vCPUs (AMD EPYC, Intel Xeon).", "r²SCAN+rVV10 single point on a slab, with a search for lower electronic states, 2 runs (64 to 67 atoms): 550 to 588 s each on 16 vCPUs (Intel Xeon).", "optB88-vdW single point on a slab, with a search for lower electronic states, 2 runs (64 to 67 atoms): 158 to 181 s each on 16 vCPUs (AMD EPYC).", "RPBE single point on a slab, with a search for lower electronic states, 2 runs (64 to 67 atoms): 316 to 423 s each on 16 vCPUs (Intel Xeon).", "rev-vdW-DF2 force constants of an adsorbate by finite differences in the DFT code (67 atoms): 596 s on 16 vCPUs (AMD EPYC)."]}